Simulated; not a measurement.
{"formula": "TiP", "space_group": "P6_3/mmc", "property": "surface energy and work function", "of": {"face": "(1 0 -1 1)", "terminations": ["Ti, with P at 1.32 Å beneath it as cut", "P, with Ti at 0.59 Å and P at 1.22 Å beneath it as cut"]}, "method": {"name": "r²SCAN on a slab", "program": "dft", "known_error": "In our r²SCAN tests, work functions were 0.2 eV too low on average and up to 0.7 (37 faces of 16 crystals), and five elements' mean surface energies within 21% of measurement; compounds' are untested."}, "notes": ["The surface stress is rough: in our test on one face of a metal, it went from 0.8 to 1.9 N/m with the mesh and the thickness.", "The cut isn't flat, but goes round some atoms.", "The cut breaks 30.8 Ti–Ti (3.12 to 3.50 Å) and 21.3 Ti–P (2.44 to 2.55 Å) bonds per nm², for the two new faces together.", "The slab's two sides differ, so its energy and stress are their means, and any pair of numbers is in the order of the terminations.", "The slab is bare and stoichiometric. A learned potential (PET-OMat) chose its cut and starting positions, from which r²SCAN relaxed it, with its middle held. A reconstruction may have been missed, and no other thickness was tried."], "caution": "The crystal's structure or ground state is in some doubt; see the notes after the results.", "structure": {"cell": {"a": 3.498, "c": 11.677}, "sites": [["Ti", "4f", "1/3", "2/3", 0.6165], ["P", "2a", 0, 0, 0], ["P", "2c", "1/3", "2/3", 0.25]], "relaxed_in": "r²SCAN", "starting_structure": "a calculated one from the Materials Project", "slab": {"atoms": 32, "thickness_A": 11.7, "surface_cell": {"a": 3.5, "b": 12.19, "gamma": 81.8}}}, "values": {"mean_surface_energy_J_per_m2": 1.61, "work_function_eV": [3.2, 4.43], "mean_tensile_surface_stress_averaged_over_directions_N_per_m": 0.7, "outer_atoms_move_out_from_slab_middle_A": [{"Ti": -0.53}, {"P": -0.11}]}, "ground_state": {"method": "r²SCAN", "program": "dft", "energy_above_hull_meV_per_atom": 0, "magnetic_order": "none"}, "notes_on_the_results": {"notes": ["Another cut of this face gives 1.65 J/m².", "The remaining notes are on the crystal's structure and ground state.", "Learned potentials relaxed some other structures of this formula and put them higher, and DFT didn't calculate them, so one may still be lower."]}, "run_times": {"this_property": ["The learned potential PET-OMat, first guess at the structure, which DFT may not use (8 atoms): 16 s on 4 vCPUs (Intel Xeon).", "The learned potential PET-OMat, screening and relaxations of candidate slabs, 3 runs (at most 112 atoms): from 20 s (1 face) to 2.2 min (13 faces) on 16 vCPUs (AMD EPYC), summing to 3.5 min.", "r²SCAN relaxation in a fixed cell, 2 runs (32 atoms, cell with vacuum): 55 s (44 k-points, 5 steps) and 9.7 min (33 k-points, 6 steps) on 4 vCPUs.", "r²SCAN relaxation in a fixed cell, 2 runs (cell with vacuum): 26 s (16 atoms, 66 k-points, 5 steps) and 69 s (64 atoms, 18 k-points, 4 steps) on 16 vCPUs (AMD EPYC).", "r²SCAN single point, 4 runs: from 36 s (8 atoms, 1,760 k-points) to 3.7 min (32 atoms, 80 k-points, cell with vacuum) on 4 vCPUs, summing to 6.7 min.", "r²SCAN single point, 4 runs: from 25 s (16 atoms, 144 k-points, cell with vacuum) to 83 s (64 atoms, 40 k-points, cell with vacuum) on 16 vCPUs (AMD EPYC), summing to 2.8 min.", "Together these used 3.3 vCPU-hours.", "These runs were for 4 cuts of its faces together."]}}